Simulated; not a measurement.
{"formula": "BaCrF4", "space_group": "C2/m", "property": "magnetocrystalline anisotropy and orbital moments", "method": {"name": "r²SCAN with spin–orbit coupling, in the projected form, by second variation", "program": "dft", "known_error": "Our tests hardly cover such a crystal, and so don't give its error. r²SCAN has no unique form for spins that can tilt. On 60 random magnets with small cells, in the DFT code but with older PAW data and coarser k-meshes, the spin–orbit part in its multicollinear form, which we trust less, differed from the projected form's by a median of 21%, and had the other sign for 6. In the projected form, second variation came within 10% of self-consistent runs for 56 of the 58 of those that had both."}, "notes": ["These values belong to the calculated collinear order, which may well not be the real one, and another order would have others.", "The anisotropy field is 2K/M, the magnetic hardness is √(K/μ₀M²), and the bound on the energy product is for a coercivity as large as that field.", "None of the insulators with first-row d³ or high-spin d⁵ ions that we set against measurement had a measured anisotropy over 0.3 meV per magnetic atom. Where the calculated one was larger, PBE and r²SCAN have differed by as much as a factor of two or three.", "The anisotropy is for 0 K, and includes the dipolar energy. We haven't tested the orbital moments against measurements.", "The remaining notes are on the crystal's structure and ground state.", "In our tests on five chlorides and bromides, the gap in r²SCAN with a U was up to 1.5 eV too narrow. We have tested no fluoride, whose gap may be several eV too narrow.", "r²SCAN+U can choose the wrong magnetic order, or give one to a crystal that really has none."], "caution": "Some of these results are doubtful; see the notes after them.", "values": {"anisotropy_constant_MJ_per_m3": 0.58, "anisotropy_energy_meV_per_magnetic_atom": 0.38, "easy_axis": "[1 0 −0.72]", "hard_axis": "[203]", "direction_is_clear_of_the_known_error": null, "anisotropy_field_T": 3.3, "magnetic_hardness_parameter": 1.93, "bound_on_the_energy_product_kJ_per_m3": 39, "spin_magnetisation_T": 0.44, "orbital_moments_μB": {"spins along [1 0 −0.72]": {"Cr": -0.031}, "spins along b": {"Cr": -0.01}}}, "structure": {"cell": {"a": 6.344, "b": 6.127, "c": 5.572, "beta": 103.03}, "sites": [["Ba", "2a", 0, 0, 0], ["Cr", "2d", 0, 0.5, 0.5], ["F", "8j", 0.158, 0.2813, 0.7278]], "relaxed_in": "r²SCAN+U (U = 1 eV on Cr)", "starting_structure": "a calculated one from the Alexandria database"}, "ground_state": {"method": "r²SCAN+U", "program": "dft", "energy_above_hull_meV_per_atom": 75, "magnetic_order": "ferromagnetic", "kind_of_order_is_decided_in_this_method": false}, "notes_on_the_results": {"notes": ["These values may be far off, even in sign, since it is an insulator whose Cr has 4 of one spin's d orbitals, and none of the other's, over 80% full.", "Spin–orbit coupling is added to the collinear state by second variation. In r²SCAN the spin moments within atomic spheres are Cr 3.01 μB. This calculation leaves out the U, so its moments and gap differ from the ground state's. Without spin–orbit coupling, and on a rough k-mesh, the gap is about 2.7 eV.", "The easiest direction comes out as [1 0 −0.72]. Spins along b cost 0.381 meV per magnetic atom more, and along [203], the hardest, 0.395. The barrier between the first two is K = 0.58 MJ/m³.", "In meV per magnetic atom, the energy along b less that along [1 0 −0.72] is made of +0.394 from spin–orbit coupling in second variation and −0.013 from the dipolar fields between the atoms (without a sample's shape). Half the change in each element's spin–orbit energy is Ba +0.005, Cr +0.394, F −0.004. That splits what two elements cause together equally between them, and would add up to the first part if second order were exact.", "Orbital moments are means over a site's atoms, projected on orthogonalised (Löwdin) atomic orbitals, in second variation, and positive where parallel to the atom's spin.", "The dipolar part is summed over the spin density of the run without spin–orbit coupling. It leaves out each atom's field on itself, taking an atom to be all the points that lie nearest to it. With touching spheres as the atoms, it would be +0.035 meV per magnetic atom, in place of −0.013.", "In its projected form, r²SCAN sees the spin density only along the direction that is being tested, so a tilt of the spins away from that direction has no exchange field.", "The finest k-mesh has 600 points, with a smearing of 0.05 eV. The directions are compared by their free energies at that smearing. The PAW data and the cutoff, of 627 eV, are the defaults of the DFT code.", "The remaining notes are on the crystal's structure and ground state.", "Another structure of this formula, one built by analogy with a form of SrCrF₄, in space group I4/mcm, lies 25 meV per atom below the crystal.", "The lowest calculated mixture of competing phases rests on the fitted energy of Cr, with which that metal's compounds are usually off by 0.1 eV for each of its atoms, and seldom by over 0.3. Alloys and other metal-rich compounds of Cr are left out in r²SCAN+U, and one of them might lower the mixture.", "The magnetic order is undecided, since the lowest states are too close to rank with confidence.", "The gap depends on the order: in r²SCAN+U and on the same k-points, another state, with opposed spins and no net moment, has a gap that is 0.21 eV wider."]}, "run_times": {"this_property": ["r²SCAN single point (6 atoms, 75 k-points, spin-polarised): 12 s on 4 vCPUs (Intel Xeon).", "NumPy and SciPy, dipolar sum over the spin density: 4 s on 4 vCPUs (Intel Xeon).", "r²SCAN single point with force-theorem magnetic anisotropy, continued from the converged state (6 atoms, 75 k-points, 600-point k-mesh for the non-self-consistent bands, spin-polarised): 80 s on 4 vCPUs (Intel Xeon).", "Together these used 6.4 vCPU-minutes."]}}